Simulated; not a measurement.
{"formula": "C28H10F10", "space_group": "P-1", "property": "relaxed structure and formation energy", "method": {"name": "r²SCAN+rVV10", "program": "dft", "known_error": "On molecular and organic crystals with hydrogen in our tests, none with a Hubbard U, it put 14 formation energies 0.1 eV per atom below their measured enthalpies, and made volumes 5% too small, on average. Its competing phases and elements may have used any of our builds. Put on one zero, their energies agreed within 0.13 meV per atom in nine of ten, but about one magnetic run in fifty ended in another state."}, "notes": ["A learned potential took the relaxation's first steps, and DFT finished it. No distortion of lower symmetry was looked for, except any that an order of spins or orbitals brings, so the crystal may be unstable against one.", "The hull is built from a list of measured and predicted phases of these elements, in the same method. Most of those were relaxed by a learned potential and then loosely by DFT, which in a few left the potential's cell as it was.", "The formation energy leaves out zero-point energy, which matters with so much hydrogen.", "The cohesive energy is relative to free atoms, and not to free molecules.", "An organic compound can lie far above the hull and still keep, since its bonds change only over high barriers.", "The groups are judged by their atoms' distances, and leave out bonds to metals.", "A label such as C1 counts that element's sites, in the structure's order.", "The formation energy is relative to graphite, H₂ molecules and F₂ molecules.", "Our list of phases has no other structure of this formula, so none was compared.", "In a crystal of molecules, the gap in r²SCAN+rVV10 was typically 35 to 45% narrower than by G₀W₀ in our tests."], "values": {"formation_energy_eV_per_atom": -0.284, "energy_above_hull_meV_per_atom": 416, "cohesive_energy_eV_per_atom": 5.45, "band_gap_eV": 2.62, "gap_is_direct": false, "least_direct_gap_eV": 2.64, "density_g_per_cm3": 1.66, "volume_Å3_per_atom": 11.16, "magnetic_order": "none", "covalent_groups_of_non_metals_per_formula_unit": {"C14F10": 1, "C14H10": 1}, "dimensions_of_bonding": 0, "is_polar": false, "nearest_neighbours_Å": {"C–H": 1.08, "C–C": 1.21, "C–F": 1.33}, "neighbours": {"C1 and C2": "2 C (1 at 1.21 and 1 at 1.40 to 1.41 Å) (178° apart)", "C3, C8, C10, C12 and C14": "1 H at 1.08 Å and 2 C at 1.39 to 1.41 Å (C–C–C 120°)", "C4, C7, C9, C11 and C13": "1 F at 1.33 Å and 2 C at 1.38 to 1.40 Å", "C5 and C6": "3 C at 1.40 to 1.41 Å", "H1, H2, H3, H4 and H5": "1 C at 1.08 Å", "F1, F2, F3, F4 and F5": "1 C at 1.33 Å"}, "lowest_mixture_of_other_formulas": [{"formula": "C", "share_of_atoms": 0.583}, {"formula": "HF", "space_group": "Cmc2_1", "share_of_atoms": 0.417, "formation_energy_eV_per_atom": -1.678, "structure_is_from": "our own calculations"}], "energy_above_that_mixture_meV_per_atom": 416}, "measured": ["Measured at 160 K: a = 6.094 Å, b = 7.529 Å, c = 12.491 Å, α = 85.55°, β = 86.48° and γ = 84.09° (Smith et al., Journal of Materials Chemistry, 2004; COD 7204769). The relaxed volume is 5.6% smaller. In the measured cell, the relaxed fractional coordinates put every atom but H within 0.16 Å of its measured place, and every H within 0.31 Å. A measured place of H is often rough, above all where it was found with X-rays, which hardly see H and put it too near the atom that it is bonded to.", "Measured: volume 11.82 Å³/atom (160 K, diffraction)."], "structure": {"cell": {"a": 5.948, "b": 7.314, "c": 12.441, "alpha": 85.68, "beta": 84.62, "gamma": 85.02}, "sites": [["C", "2i", 0.0226, 0.0127, 0.0451], ["C", "2i", 0.0221, 0.5129, 0.0453], ["C", "2i", 0.0598, 0.3722, 0.6676], ["C", "2i", 0.0564, 0.854, 0.6711], ["C", "2i", 0.0686, 0.0385, 0.1511], ["C", "2i", 0.0688, 0.5373, 0.1523], ["C", "2i", 0.0946, 0.8744, 0.7771], ["C", "2i", 0.1021, 0.388, 0.774], ["C", "2i", 0.1507, 0.0812, 0.3659], ["C", "2i", 0.1528, 0.5711, 0.3671], ["C", "2i", 0.2757, 0.9743, 0.191], ["C", "2i", 0.2837, 0.4829, 0.1875], ["C", "2i", 0.316, 0.9938, 0.2971], ["C", "2i", 0.324, 0.4995, 0.2942], ["H", "2i", 0.1932, 0.3157, 0.6113], ["H", "2i", 0.1847, 0.5836, 0.4505], ["H", "2i", 0.2666, 0.3434, 0.8016], ["H", "2i", 0.4162, 0.4271, 0.1305], ["H", "2i", 0.4896, 0.4551, 0.3208], ["F", "2i", 0.2163, 0.7724, 0.6045], ["F", "2i", 0.1914, 0.1038, 0.4671], ["F", "2i", 0.2931, 0.8088, 0.8114], ["F", "2i", 0.4375, 0.8917, 0.1264], ["F", "2i", 0.4877, 0.0716, 0.6657]], "relaxed_in": "r²SCAN+rVV10", "before_relaxation": {"source": "a measured one from the Crystallography Open Database", "space_group": "P-1", "cell": {"a": 6.094, "b": 7.529, "c": 12.491, "alpha": 85.55, "beta": 86.48, "gamma": 84.09}, "sites": [["C", "2i", 0.0232, 0.0116, 0.0444], ["C", "2i", 0.0235, 0.5115, 0.0443], ["C", "2i", 0.0366, 0.3708, 0.6707], ["C", "2i", 0.0378, 0.8556, 0.6738], ["C", "2i", 0.0742, 0.0375, 0.152], ["C", "2i", 0.0762, 0.5351, 0.1527], ["C", "2i", 0.0811, 0.8765, 0.778], ["C", "2i", 0.084, 0.3875, 0.7755], ["C", "2i", 0.166, 0.0801, 0.3643], ["C", "2i", 0.1721, 0.5714, 0.3647], ["C", "2i", 0.2783, 0.9753, 0.1925], ["C", "2i", 0.2866, 0.4799, 0.189], ["C", "2i", 0.3231, 0.9948, 0.2974], ["C", "2i", 0.3327, 0.498, 0.294], ["H", "2i", 0.1472, 0.3193, 0.6224], ["H", "2i", 0.204, 0.5823, 0.4373], ["H", "2i", 0.2267, 0.3461, 0.7993], ["H", "2i", 0.3986, 0.4296, 0.1409], ["H", "2i", 0.4761, 0.4597, 0.3179], ["F", "2i", 0.1912, 0.7731, 0.6083], ["F", "2i", 0.2093, 0.1015, 0.4658], ["F", "2i", 0.279, 0.8116, 0.8138], ["F", "2i", 0.4336, 0.8916, 0.1288], ["F", "2i", 0.4804, 0.0703, 0.665]]}}, "notes_on_the_results": {"notes": ["Its volume ends 6% smaller than in the measured structure from which it began. The calculation leaves out thermal and zero-point expansion.", "The strongest bonds, judged by their lengths, form separate C₁₄F₁₀ and C₁₄H₁₀ groups, and the shortest contact between those is H–F at 2.45 Å. Between atoms other than H it is F–F at 2.79 Å.", "No moments survive from a start with parallel spins.", "The band gap is indirect, from Γ to the zone-boundary point k = (0, 0, 0.5). At their nearest, the two edges' k-points lie 0.25 Å⁻¹ apart. The least direct gap lies at the zone-boundary point k = (0, 0, 0.5). Here k is in the reciprocal axes of the conventional cell."]}, "run_times": {"relaxation_and_ground_state": ["The learned potential PET-MAD, first guess at the structure, which DFT may not use (48 atoms): 25 s on 4 vCPUs (Intel Xeon).", "r²SCAN+rVV10 single point (48 atoms, 18 k-points, spin-polarised): 9 s on 16 vCPUs (AMD EPYC).", "r²SCAN+rVV10 relaxation, 3 runs (48 atoms): from 9 s (24 k-points, 2 steps) to 26 s (18 k-points, 13 steps) on 16 vCPUs (AMD EPYC), summing to 59 s.", "r²SCAN+rVV10 single point with band energies, 2 runs (48 atoms, 24 k-points): 14 s (bands at 30 k-points) and 27 s (bands at 103 k-points) on 16 vCPUs (AMD EPYC).", "Together these used 31 vCPU-minutes."]}}